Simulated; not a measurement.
{"formula": "Tl4P2O7", "space_group": "C2/c", "property": "orbital make-up of the electronic states", "method": {"name": "r²SCAN, with Löwdin's projections of the states", "program": "our DFT code", "known_error": "In our tests on 61 crystals, our DFT code and VASP agreed within 0.05 eV on a centre and 1 point on a share nine times in ten, but another choice of orbitals often changes a share by 10 to 60% of itself, and typically moves a centre by 0.1 eV, or by 0.3 for an early metal's d and 0.7 for a metal's p."}, "notes": ["Our DFT code projects the states on free atoms' orbitals, made orthogonal by Löwdin's method, and our own script averages over energy, so counts and shares are approximate.", "A shell's centre is the mean energy of the middle 80% of its filled states, over all its element's atoms, and its marks are the means around their 10% and 90% points. Its count includes its share of the bonds, so a formally empty shell has one too.", "What a shell has below the lowest energy that is counted, as in the 2s bands of N, O and F, is left out, so its count can be short.", "Energies are from the valence-band top, and states are counted down to −12 eV, or −17 for Tl 6s. A shell may have gaps between its marks, so its centre is a mean and needn't be a level. Weight in a distant band can pull a mark far out, and the centre too.", "The shares of the highest filled and the lowest empty state are means over any states that are degenerate with them. Those within 0.3 eV can differ, since a flatter band nearby can outweigh that state.", "The rest of the states lies in shells that aren't named, such as most elements' outer s, or in no orbital, as between the atoms.", "These states are calculated without spin–orbit coupling, which would split Tl 6p.", "The remaining notes are on the crystal's structure and ground state.", "The gap in r²SCAN is typically 20 to 30% too narrow, by our tests.", "With spin–orbit coupling a gap in r²SCAN is usually too narrow, so it needn't be nearer the real one than the gap without."], "structure": {"cell": {"a": 11.782, "b": 8.583, "c": 10.822, "beta": 113.67}, "sites": [["Tl", "8f", 0.0066, 0.2611, 0.0507], ["Tl", "8f", 0.1801, 0.0438, 0.8094], ["P", "8f", 0.1313, 0.4494, 0.8402], ["O", "4e", 0, 0.637, 0.25], ["O", "8f", 0.1222, 0.4822, 0.9754], ["O", "8f", 0.1394, 0.4015, 0.2678], ["O", "8f", 0.2306, 0.3324, 0.8504]], "relaxed_in": "r²SCAN", "starting_structure": "a calculated one from the Open Quantum Materials Database"}, "values": {"filled_shells": {"Tl 6s": {"electrons_per_atom": 1.8, "centre_eV": -2.55, "lower_mark_eV": -5.4, "upper_mark_eV": -0.2}, "Tl 6p": {"electrons_per_atom": 0.6, "centre_eV": -2.64, "lower_mark_eV": -5.9, "upper_mark_eV": -0.5}, "P 3p": {"electrons_per_atom": 1.1, "centre_eV": -5.21, "lower_mark_eV": -8.9, "upper_mark_eV": -2.6}, "O 2p": {"electrons_per_atom": 5.0, "centre_eV": -2.87, "lower_mark_eV": -6.5, "upper_mark_eV": -0.6}}, "shares_within_0.3_eV_of_the_valence_band_top_percent": {"O 2p": 56, "Tl 6s": 36, "Tl 6p": 6, "the rest": 2}, "shares_within_0.3_eV_of_the_conduction_band_bottom_percent": {"Tl 6p": 79, "O 2p": 5, "Tl 6s": 5, "P 3p": 1, "the rest": 11}, "shares_of_the_highest_filled_state_percent": {"O 2p": 55, "Tl 6s": 39, "Tl 6p": 4, "the rest": 2}, "shares_of_the_lowest_empty_state_percent": {"Tl 6p": 82, "O 2p": 3, "Tl 6s": 1, "P 3p": 1, "the rest": 13}}, "ground_state": {"method": "r²SCAN", "program": "our DFT code", "energy_above_hull_meV_per_atom": 0, "magnetic_order": "none"}, "run_times": {"this_property": ["Our DFT code, r²SCAN single point with density of states (26 atoms, 48 k-points, 486-point k-mesh for the density of states): 99 s on 16 vCPUs (Intel Xeon)."]}}